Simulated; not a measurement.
{"series": "Ions by the loss of X from ZrMeX2, in the gas", "what_changes": "the ligand X", "about": "These values are gathered from the members' own records, and the series may have further members that aren't given here. A pair of members is compared in the methods that have both. The methods disagree on it if two put it in opposite orders, each by more than any stated margin, and it's otherwise too close to tell if one is within that margin. Signs are counted likewise. A percentage is null where the mean size is within the margin. Agreement between methods doesn't show that they're right.", "quantities": [{"quantity": "the threshold at 0 K of dissociative attachment, with the electron on what is lost, in eV", "methods_and_checks": ["A threshold is the least energy that an electron has to bring for the parts at rest, with no barrier or resonance calculated, and a negative one means that the step gives out energy. Single points in PySCF, in a triple-zeta basis with diffuse functions (quadruple zeta for CCSD(T)), on ωB97X-D3(BJ) structures, with a shared spin–orbit shift and, unless the value is vertical, zero-point energy. A member may never have been made. Each ion has the lowest form that any start reached. Other isomers weren't searched for, and may lie lower. Thresholds of attachment aren't checked against measurements."], "members": [{"member": "e⁻ + ZrCp2Me → ZrCpMe + Cp⁻ (X = Cp)", "ωB97M-V": 2.99, "PBE0-D3(BJ)": 2.86, "r²SCAN-D4": 2.78, "B2GP-PLYP-D3(BJ)": 3.04}, {"member": "e⁻ + Zr(MeCp)2Me → Zr(MeCp)Me + MeCp⁻ (X = MeCp, methylcyclopentadienyl)", "ωB97M-V": 3.16, "PBE0-D3(BJ)": 3.01, "r²SCAN-D4": 2.9, "B2GP-PLYP-D3(BJ)": 3.23}, {"member": "e⁻ + ZrMeF2 → ZrMeF + F⁻ (X = F)", "note": "The singlet of ZrMeF lies too close to its triplet to be sure of its spin.", "ωB97M-V": 3.64, "PBE0-D3(BJ)": 3.57, "r²SCAN-D4": 3.63, "B2GP-PLYP-D3(BJ)": 3.63, "CCSD(T)": 3.69}, {"member": "e⁻ + ZrMeCl2 → ZrMeCl + Cl⁻ (X = Cl)", "note": "The singlet of ZrMeCl lies too close to its triplet to be sure of its spin.", "ωB97M-V": 1.82, "PBE0-D3(BJ)": 1.79, "r²SCAN-D4": 1.8, "B2GP-PLYP-D3(BJ)": 1.92, "CCSD(T)": 1.91}], "agreement": {"margin": 0.05, "all methods": {"on_each_member's_sign": {"agree": 4, "disagree": 0}, "on_each_pair's_order": {"agree": 6, "disagree": 0}}, "PBE0-D3(BJ) against ωB97M-V": {"on_each_member's_sign": {"agree": 4, "disagree": 0}, "on_each_pair's_order": {"agree": 6, "disagree": 0}, "mean_difference": -0.095, "mean_absolute_difference_as_percent_of_the_mean_size": 3.3, "mean_absolute_difference_in_changes_between_members_as_percent_of_their_mean_size": 7.5}, "r²SCAN-D4 against ωB97M-V": {"on_each_member's_sign": {"agree": 4, "disagree": 0}, "on_each_pair's_order": {"agree": 6, "disagree": 0}, "mean_difference": -0.125, "mean_absolute_difference_as_percent_of_the_mean_size": 4.3, "mean_absolute_difference_in_changes_between_members_as_percent_of_their_mean_size": 16.7}, "B2GP-PLYP-D3(BJ) against ωB97M-V": {"on_each_member's_sign": {"agree": 4, "disagree": 0}, "on_each_pair's_order": {"agree": 6, "disagree": 0}, "mean_difference": 0.0525, "mean_absolute_difference_as_percent_of_the_mean_size": 2.0, "mean_absolute_difference_in_changes_between_members_as_percent_of_their_mean_size": 6.2}, "CCSD(T) against ωB97M-V": {"on_each_member's_sign": {"agree": 2, "disagree": 0}, "on_each_pair's_order": {"agree": 1, "disagree": 0}, "mean_difference": 0.07, "mean_absolute_difference_as_percent_of_the_mean_size": 2.6, "mean_absolute_difference_in_changes_between_members_as_percent_of_their_mean_size": 2.2}}}, {"quantity": "the threshold at 0 K of dissociative ionisation, in eV", "methods_and_checks": ["A threshold is the least energy that an electron has to bring for the parts at rest, with no barrier or resonance calculated, and a negative one means that the step gives out energy. Single points in PySCF, in a triple-zeta basis with diffuse functions (quadruple zeta for CCSD(T)), on ωB97X-D3(BJ) structures, with a shared spin–orbit shift and, unless the value is vertical, zero-point energy. A member may never have been made. Each ion has the lowest form that any start reached. Other isomers weren't searched for, and may lie lower. The check that follows covers only the members that are marked as within it. On 16 measured thresholds of dissociative ionisation (of halomethanes, three hydrides and three carbonyls), ωB97M-V is off by a mean of 0.25 eV (2.1%), which passes the limit of 3% that was set beforehand, as do its trends."], "members": [{"member": "e⁻ + ZrCp2Me → ZrCpMe⁺ + Cp + 2 e⁻ (X = Cp)", "ωB97M-V": 10.49, "PBE0-D3(BJ)": 10.33, "r²SCAN-D4": 10.24, "B2GP-PLYP-D3(BJ)": 10.64}, {"member": "e⁻ + Zr(MeCp)2Me → Zr(MeCp)Me⁺ + MeCp + 2 e⁻ (X = MeCp, methylcyclopentadienyl)", "ωB97M-V": 10.36, "PBE0-D3(BJ)": 10.17, "r²SCAN-D4": 10.06, "B2GP-PLYP-D3(BJ)": 10.52}, {"member": "e⁻ + ZrMeF2 → ZrMeF⁺ + F + 2 e⁻ (X = F)", "ωB97M-V": 13.56, "PBE0-D3(BJ)": 13.45, "r²SCAN-D4": 13.57, "B2GP-PLYP-D3(BJ)": 13.59, "CCSD(T)": 13.67}, {"member": "e⁻ + ZrMeCl2 → ZrMeCl⁺ + Cl + 2 e⁻ (X = Cl)", "ωB97M-V": 12.02, "PBE0-D3(BJ)": 11.97, "r²SCAN-D4": 12.03, "B2GP-PLYP-D3(BJ)": 12.05, "CCSD(T)": 12.09}], "agreement": {"margin": 0.05, "all methods": {"on_each_member's_sign": {"agree": 4, "disagree": 0}, "on_each_pair's_order": {"agree": 6, "disagree": 0}}, "PBE0-D3(BJ) against ωB97M-V": {"on_each_member's_sign": {"agree": 4, "disagree": 0}, "on_each_pair's_order": {"agree": 6, "disagree": 0}, "mean_difference": -0.127, "mean_absolute_difference_as_percent_of_the_mean_size": 1.1, "mean_absolute_difference_in_changes_between_members_as_percent_of_their_mean_size": 4.2}, "r²SCAN-D4 against ωB97M-V": {"on_each_member's_sign": {"agree": 4, "disagree": 0}, "on_each_pair's_order": {"agree": 6, "disagree": 0}, "mean_difference": -0.132, "mean_absolute_difference_as_percent_of_the_mean_size": 1.2, "mean_absolute_difference_in_changes_between_members_as_percent_of_their_mean_size": 10.7}, "B2GP-PLYP-D3(BJ) against ωB97M-V": {"on_each_member's_sign": {"agree": 4, "disagree": 0}, "on_each_pair's_order": {"agree": 6, "disagree": 0}, "mean_difference": 0.0925, "mean_absolute_difference_as_percent_of_the_mean_size": 0.8, "mean_absolute_difference_in_changes_between_members_as_percent_of_their_mean_size": 4.6}, "CCSD(T) against ωB97M-V": {"on_each_member's_sign": {"agree": 2, "disagree": 0}, "on_each_pair's_order": {"agree": 1, "disagree": 0}, "mean_difference": 0.09, "mean_absolute_difference_as_percent_of_the_mean_size": 0.7, "mean_absolute_difference_in_changes_between_members_as_percent_of_their_mean_size": 2.6}}}, {"quantity": "the threshold at 0 K of dissociative attachment, with the electron on what remains, in eV", "methods_and_checks": ["A threshold is the least energy that an electron has to bring for the parts at rest, with no barrier or resonance calculated, and a negative one means that the step gives out energy. Single points in PySCF, in a triple-zeta basis with diffuse functions (quadruple zeta for CCSD(T)), on ωB97X-D3(BJ) structures, with a shared spin–orbit shift and, unless the value is vertical, zero-point energy. A member may never have been made. Each ion has the lowest form that any start reached. Other isomers weren't searched for, and may lie lower. Thresholds of attachment aren't checked against measurements."], "members": [{"member": "e⁻ + ZrCp2Me → ZrCpMe⁻ + Cp (X = Cp)", "note": "The methods disagree on the spin of ZrCpMe⁻: the doublet is lower in ωB97M-V, by up to 0.14 eV. The relaxed ZrCpMe⁻ is taken as the quartet in every method.", "ωB97M-V": 4.39, "PBE0-D3(BJ)": 4.05, "r²SCAN-D4": 3.87, "B2GP-PLYP-D3(BJ)": 4.48}, {"member": "e⁻ + Zr(MeCp)2Me → Zr(MeCp)Me⁻ + MeCp (X = MeCp, methylcyclopentadienyl)", "note": "The methods disagree on the spin of Zr(MeCp)Me⁻: the doublet is lower in ωB97M-V, by up to 0.17 eV. The relaxed Zr(MeCp)Me⁻ is taken as the quartet in every method.", "ωB97M-V": 4.42, "PBE0-D3(BJ)": 4.06, "r²SCAN-D4": 3.86, "B2GP-PLYP-D3(BJ)": 4.52}, {"member": "e⁻ + ZrMeF2 → ZrMeF⁻ + F (X = F)", "note": "In the reference determinant of B2GP-PLYP-D3(BJ), ZrMeF⁻ is a mixture of spins (⟨S²⟩ is 1.04, against 0.75 for a pure doublet), which makes B2GP-PLYP-D3(BJ) less sure.", "ωB97M-V": 6.09, "PBE0-D3(BJ)": 6.06, "r²SCAN-D4": 6.18, "B2GP-PLYP-D3(BJ)": 6.18, "CCSD(T)": 6.0}, {"member": "e⁻ + ZrMeCl2 → ZrMeCl⁻ + Cl (X = Cl)", "note": "In the reference determinant of B2GP-PLYP-D3(BJ), ZrMeCl⁻ is a mixture of spins (⟨S²⟩ is 1.03, against 0.75 for a pure doublet), which makes B2GP-PLYP-D3(BJ) less sure.", "ωB97M-V": 4.3, "PBE0-D3(BJ)": 4.42, "r²SCAN-D4": 4.47, "B2GP-PLYP-D3(BJ)": 4.43, "CCSD(T)": 4.21}], "agreement": {"margin": 0.05, "all methods": {"on_each_member's_sign": {"agree": 4, "disagree": 0}, "on_each_pair's_order": {"agree": 3, "disagree": 2, "too_close_to_tell": 1}}, "PBE0-D3(BJ) against ωB97M-V": {"on_each_member's_sign": {"agree": 4, "disagree": 0}, "on_each_pair's_order": {"agree": 3, "disagree": 2, "too_close_to_tell": 1}, "mean_difference": -0.153, "mean_absolute_difference_as_percent_of_the_mean_size": 4.4, "mean_absolute_difference_in_changes_between_members_as_percent_of_their_mean_size": 32.4}, "r²SCAN-D4 against ωB97M-V": {"on_each_member's_sign": {"agree": 4, "disagree": 0}, "on_each_pair's_order": {"agree": 3, "disagree": 2, "too_close_to_tell": 1}, "mean_difference": -0.205, "mean_absolute_difference_as_percent_of_the_mean_size": 7.0, "mean_absolute_difference_in_changes_between_members_as_percent_of_their_mean_size": 51.9}, "B2GP-PLYP-D3(BJ) against ωB97M-V": {"on_each_member's_sign": {"agree": 4, "disagree": 0}, "on_each_pair's_order": {"agree": 4, "disagree": 0, "too_close_to_tell": 2}, "mean_difference": 0.103, "mean_absolute_difference_as_percent_of_the_mean_size": 2.1, "mean_absolute_difference_in_changes_between_members_as_percent_of_their_mean_size": 2.4}, "CCSD(T) against ωB97M-V": {"on_each_member's_sign": {"agree": 2, "disagree": 0}, "on_each_pair's_order": {"agree": 1, "disagree": 0}, "mean_difference": -0.09, "mean_absolute_difference_as_percent_of_the_mean_size": 1.7, "mean_absolute_difference_in_changes_between_members_as_percent_of_their_mean_size": 0.0}}}]}